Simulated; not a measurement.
{"formula": "PdPt2Au", "space_group": "R-3m", "property": "relaxed structure and formation energy", "method": {"name": "r²SCAN", "program": "dft", "known_error": "On alloys and other crystals with few anions or none in our tests, it missed measured formation enthalpies by 0.05 eV per atom and volumes by 1.5% on average. Its competing phases and elements may have used any of our builds. Put on one zero, their energies agreed within 0.13 meV per atom in nine of ten, but about one magnetic run in fifty ended in another state."}, "notes": ["A learned potential took the relaxation's first steps, and DFT finished it. No distortion of lower symmetry was looked for, except any that an order of spins or orbitals brings, so the crystal may be unstable against one.", "The values with spin–orbit coupling rest on a further run, with no atom moved and the spins started along c. All the others leave it out.", "The hull is built from a list of measured and predicted phases of these elements, in the same method. Most of those were relaxed by a learned potential and then loosely by DFT, which in a few left the potential's cell as it was.", "In our tests the cohesive energies of 22 transition metals missed by 0.4 eV per atom on average, and a compound carries its elements' errors in proportion.", "The states at the Fermi level are averaged over about 0.1 eV.", "The formation energy is relative to fcc Pd (ferromagnetic in r²SCAN, unlike the real metal; the moments lower that metal by about 10 meV per Pd atom), fcc Pt and fcc Au.", "Our list of phases has no other structure of this formula, so none was compared."], "caution": "Some of these results are doubtful; see the notes after them.", "values": {"formation_energy_eV_per_atom": 0.004, "energy_above_hull_meV_per_atom": 59, "cohesive_energy_eV_per_atom": 4.72, "band_gap_eV": 0.0, "states_at_fermi_level_per_eV_per_atom": 1.11, "unenhanced_sommerfeld_coefficient_mJ_per_K2_per_mol_of_atoms": 2.63, "density_g_per_cm3": 18.32, "volume_Å3_per_atom": 15.72, "magnetic_order": "ferromagnetic", "kind_of_order_is_decided_in_this_method": false, "net_moment_μB_per_formula_unit": 0.78, "formation_energy_with_spin_orbit_eV_per_atom": -0.004, "band_gap_with_spin_orbit_eV": 0.0, "states_at_fermi_level_with_spin_orbit_per_eV_per_atom": 1.22, "dimensions_of_bonding": 3, "is_polar": false, "nearest_neighbours_Å": {"Pd–Pt": 2.78, "Au–Au": 2.79}, "neighbours": {"Pd": "6 Pt at 2.78 Å and 6 Pd at 2.79 Å [cuboctahedron]", "Pt": "3 Pd at 2.78 Å, 6 Pt at 2.79 Å and 3 Au at 2.89 Å [cuboctahedron]", "Au": "6 Au at 2.79 Å and 6 Pt at 2.89 Å [cuboctahedron]"}, "lowest_mixture_of_other_formulas": [{"formula": "PdAu", "space_group": "I4_1/amd", "share_of_atoms": 0.5, "formation_energy_eV_per_atom": -0.111, "structure_is_from": "our own calculations"}, {"formula": "Pt", "share_of_atoms": 0.5}], "energy_above_that_mixture_meV_per_atom": 59}, "structure": {"cell": {"a": 2.792, "c": 27.94}, "sites": [["Pd", "3a", 0, 0, 0], ["Pt", "6c", 0, 0, 0.2523], ["Au", "3b", 0, 0, 0.5]], "relaxed_in": "r²SCAN", "before_relaxation": {"source": "a calculated one from the Alexandria database", "space_group": "R-3m", "cell": {"a": 2.815, "c": 28.198}, "sites": [["Pd", "3a", 0, 0, 0], ["Pt", "6c", 0, 0, 0.2523], ["Au", "3b", 0, 0, 0.5]]}}, "notes_on_the_results": {"notes": ["The magnetic order is undecided, since the lowest states are too close to rank with confidence. DFT often gives a metal weak moments that the real one lacks, so this one's may not be real.", "Spin–orbit coupling takes its largest spin moment from 0.41 to 0.21 μB."]}, "run_times": {"relaxation_and_ground_state": ["The learned potential PET-MAD, first guess at the structure, which DFT may not use (4 atoms): 15 s on 4 vCPUs (AMD EPYC).", "r²SCAN single point, 9 runs: from 6 s (4 atoms, 128 k-points, spin-polarised) to 23 s (8 atoms, 361 k-points, spin-polarised, light settings) on 4 vCPUs (Intel Xeon), summing to 2.1 min.", "r²SCAN single point (8 atoms, 1,728 k-points, spin-polarised): 22 s on 16 vCPUs (Intel Xeon).", "r²SCAN relaxation, 2 runs (4 atoms, 675 k-points, spin-polarised, 4 steps): 20 to 22 s each on 4 vCPUs (Intel Xeon).", "r²SCAN relaxation, 3 runs: from 17 s (4 atoms, 3,456 k-points, 6 steps) to 50 s (8 atoms, 1,728 k-points, spin-polarised, 5 steps) on 16 vCPUs (Intel Xeon), summing to 98 s.", "r²SCAN single point, 4 runs (8 atoms, 392 k-points, spin-polarised, light settings): 28 to 40 s each on 16 vCPUs (Intel Xeon), summing to 2.2 min.", "r²SCAN single point with band energies (4 atoms, 3,456 k-points, bands at 338 k-points, spin-polarised): 23 s on 16 vCPUs (Intel Xeon).", "r²SCAN single point with density of states (4 atoms, 2,646 k-points, spin-polarised): 15 s on 16 vCPUs (Intel Xeon).", "r²SCAN+SOC single point with density of states (4 atoms, 2,646 k-points): 35 s on 16 vCPUs (Intel Xeon).", "Together these used 1.7 vCPU-hours."]}}